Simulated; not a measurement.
{"formula": "Pd2Pt8Zn", "space_group": "C2/m", "property": "optical response and colour of a metal", "method": {"name": "r²SCAN", "program": "dft", "known_error": "In our tests on 21 metals, its reflectance near 633 nm missed the measured one by 4 percentage points in the median, but by 19 to 28 in copper, TiN and AuAl₂, and in an earlier test by 38 in VN."}, "notes": ["The spectrum is that of independent particles, without local fields or spin–orbit coupling. The free electrons' damping isn't calculated, but taken as 0.1 eV. The transitions between bands are smeared by 0.1 eV, and their lifetimes, which would smooth peaks and dips, are left out.", "A reflectance is a flat surface's at normal incidence, and the colour is that of its mirror reflection in daylight. They and ε are means over polarisations. The film is free-standing and has that mean ε, and the sunlight is AM1.5G. The sphere is far smaller than the wavelength, and a value for a range is a mean over photon energy.", "The lowest plasmon is taken as the first energy at which ε₁ rises through zero with an ε₂ under 2, or under 5 if that zero is sharp."], "values": {"unscreened_plasma_energy_of_free_electrons_eV": 3.73, "least_unscreened_plasma_energy_over_polarisations_eV": 3.33, "polarisation_of_plasmon_and_onset": "in the direction in which the crystal conducts best", "lowest_plasmon_eV": null, "interband_onset_eV": null, "reflectance_percent": {"450 nm": 68, "550 nm": 73, "633 nm": 75, "650 nm": 75}, "permittivity_at_633_nm": {"ε1": -21, "ε2": 25}, "interband_ε2": {"0.5 eV": 194, "0.75 eV": 120, "1 eV": 79, "1.25 eV": 51, "1.5 eV": 39, "2 eV": 24, "3 eV": 12, "5 eV": 4.8}, "plasmonic_quality_−ε1/ε2_at_633_nm": 0.83, "colour_CIELAB": {"L*": 89, "a*": 0, "b*": 4, "C*": 4}, "sunlight_absorbed_by_an_opaque_piece_percent": 24, "daylight_through_a_10_nm_film_percent": 17, "width_of_hyperbolic_range_eV": 0.0, "absorption_of_a_small_sphere_in_water_um2_per_um3": {"400 to 700 nm": 12, "700 to 1350 nm": 2.2}, "mean_interband_ε2_from_800_to_2500_nm": 88}, "structure": {"cell": {"a": 14.165, "b": 3.898, "c": 6.207, "beta": 105.3}, "sites": [["Pd", "4i", 0.2762, 0, 0.3669], ["Pt", "4i", 0.0901, 0, 0.4409], ["Pt", "4i", 0.1802, 0, 0.9122], ["Pt", "4i", 0.3668, 0, 0.8249], ["Pt", "4i", 0.4549, 0, 0.2731], ["Zn", "2a", 0, 0, 0]], "relaxed_in": "r²SCAN", "starting_structure": "a calculated one from the Alexandria database"}, "ground_state": {"method": "r²SCAN", "program": "dft", "energy_above_hull_meV_per_atom": 9, "magnetic_order": "none"}, "notes_on_the_results": {"notes": ["The free electrons' plasma energy is 3.73 eV (4.0 at 48° from c, 3.8 along b and 3.3 at 33° from a). The plasmon is given for light polarised in the direction in which the crystal conducts best. That polarisation's ε₁ first rises through zero at 6.19 eV, but with an ε₂ of 3.9 that is too damped to count as a plasmon. With such a loss a zero counts only if its width is under a fifth of its energy, and this one's width is 4.20 eV. That polarisation has no plasmon up to 24 eV.", "For light polarised in the direction in which the crystal conducts best, the ε₂ of the transitions between bands is already over 1 at 0.3 eV, the lowest energy that is looked at, so no onset is given.", "At 633 nm, depending on the polarisation, the reflectance runs from 73 to 77%, a contrast of 3 points by the unrounded values.", "The absorption of a small sphere of it in water has no strong, clear peak between 0.5 and 5 eV, but rises to 109 μm² per μm³ by 5 eV. The sphere's plasmon needs ε₁ near −3.5 and a small ε₂.", "From 6.09 eV to 6.21 eV, ε₁ is negative for one polarisation and positive for another. But to count as hyperbolic it has to be larger in size than ε₂ in both, and no such range is 0.05 eV wide. Within that stretch it comes nearest at 6.14 eV, where ε is −0.15 + 3.7i perpendicular to the ab plane and 0.13 + 3.7i along b."]}, "run_times": {"this_property": ["r²SCAN single point with independent-particle optics (11 atoms, 392 k-points, 196-point k-mesh for the optics, 199 bands, k·p interpolation between the k-points): 69 s on 16 vCPUs (Intel Xeon)."]}}